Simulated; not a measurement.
{"formula": "InAl4Sb5", "space_group": "Imm2", "property": "spontaneous polarisation and its reversal", "method": {"name": "r²SCAN+rVV10, with a search for a non-polar structure from which the Berry phase could be followed, at 0 K", "program": "The DFT code, with our own scripts for that search", "known_error": "The error of these figures isn't known, since our tests against measurement counted no such run."}, "notes": ["Of four far references that were found, DFT was given only the two that a learned potential, PET-OMat, chose after relaxing each itself. No value here is the potential's.", "The search can miss a real ferroelectric, as in our tests it did NaNO₂, which reverses by turning its groups.", "The values leave out spin–orbit coupling.", "The remaining notes are on the crystal's structure and ground state.", "The gap in r²SCAN+rVV10 is typically 20 to 30% too narrow, by our tests.", "With spin–orbit coupling a gap in r²SCAN+rVV10 is usually too narrow, so it needn't be nearer the real one than the gap without."], "caution": "Some of these results are doubtful; see the notes after them.", "structure": {"cell": {"a": 4.401, "b": 22.021, "c": 6.23}, "sites": [["In", "2a", 0, 0, 0], ["Al", "4d", 0, 0.2021, 0.0005], ["Al", "4d", 0, 0.3975, 0.9989], ["Sb", "2b", 0, 0.5, 0.2244], ["Sb", "4d", 0, 0.1053, 0.2564], ["Sb", "4d", 0, 0.3, 0.2548]], "relaxed_in": "r²SCAN+rVV10", "starting_structure": "a calculated one, made by putting other elements into a structure from the Materials Project or the Crystallography Open Database and relaxing it with the learned potential PET-OMat"}, "values": {"spontaneous_polarisation_μC_per_cm2": null, "switching_barrier_upper_bound_meV_per_atom": null, "polar_well_depth_upper_bound_meV_per_atom": null, "ideal_switching_field_upper_bound_MV_per_cm": null}, "ground_state": {"method": "r²SCAN+rVV10", "program": "dft", "energy_above_hull_meV_per_atom": 3, "magnetic_order": "none"}, "notes_on_the_results": {"notes": ["This run failed a check, so its figures are only in these notes, as calculated, and aren't given as values. The non-polar structure that was found is so distant that, without a firm path to it, it says little of the polar well.", "No polarisation or barrier is given. The reference is a non-polar structure halfway to the reversed crystal, but it has no gap, or one under 0.15 eV, in r²SCAN+rVV10 (whose gaps are usually too narrow). Each atom is taken straight to a nearby place of its kind in the reversed copy, so routes on which a group turns far, and most on which layers slide, aren't tried.", "Relaxed with its symmetry held, the reference has space group C2/m, and came out 473 meV per atom above the crystal.", "With its own axes and origin, it has a = 6.271 Å, b = 19.298 Å, c = 4.571 Å and beta = 107.24°, with In at 2a (0, 0, 0), Al at 4g (0, 0.2227, 0), Al at 4g (0, 0.3568, 0), Sb at 2b (0, 0.5, 0) and Sb at 8j (0.2061, 0.1246, 0.4059).", "The reference lies so high that it says little of how firmly the crystal is polar, and no depth is given for the polar well.", "The search found only far references, which take a large shear, or a shift of over 1.2 Å for some atom or 0.56 Å as a root mean square. A real crystal may well not switch by so long a route."]}, "run_times": {"this_property": ["The learned potential PET-OMat, screening of polarisation-switching paths (10 atoms, 4 paths): 24 s on 4 vCPUs (AMD EPYC).", "r²SCAN+rVV10 relaxation, 2 runs (10 atoms, 25 k-points): 28 s (13 steps) and 34 s (17 steps) on 4 vCPUs (AMD EPYC).", "r²SCAN+rVV10 relaxation, 6 runs (10 atoms): from 13 s (192 k-points, 7 steps) to 40 s (384 k-points, 9 steps) on 16 vCPUs (AMD EPYC), summing to 2.3 min.", "r²SCAN+rVV10 single point (10 atoms, 384 k-points): 11 s on 16 vCPUs (AMD EPYC).", "Together these used 45 vCPU-minutes."]}}